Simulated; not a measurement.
{"formula": "Ba4Zr3TiO12", "space_group": "P4/mmm", "property": "band gap under pressure", "method": {"name": "r²SCAN, from cells of slightly less and more volume with the shape and atoms relaxed, at 0 K", "program": "dft", "known_error": "In our tests of r²SCAN on nine mostly stiff crystals without moments, the gap's dE/d ln V was on average 1.0 eV from the measured one and its dE/dP 7 meV per GPa, though a soft crystal's error per GPa can be many times that."}, "notes": ["The remaining notes are on the crystal's structure and ground state.", "The gap in r²SCAN is typically 20 to 30% too narrow, by our tests."], "structure": {"cell": {"a": 4.165, "c": 16.566}, "sites": [["Ba", "2g", 0, 0, 0.1278], ["Ba", "2g", 0, 0, 0.3831], ["Zr", "1c", 0.5, 0.5, 0], ["Zr", "2h", 0.5, 0.5, 0.2546], ["Ti", "1d", 0.5, 0.5, 0.5], ["O", "2e", 0, 0.5, 0.5], ["O", "2f", 0, 0.5, 0], ["O", "2h", 0.5, 0.5, 0.1276], ["O", "2h", 0.5, 0.5, 0.3836], ["O", "4i", 0, 0.5, 0.2544]], "relaxed_in": "r²SCAN", "starting_structure": "a calculated one from the Materials Project"}, "values": {"gap_slope_with_pressure_meV_per_GPa": 15.7, "gap_slope_with_log_volume_eV": -2.6, "least_direct_gap_slope_with_log_volume_eV": null, "hydrostatic_bulk_modulus_GPa": 166}, "ground_state": {"method": "r²SCAN", "program": "dft", "energy_above_hull_meV_per_atom": 12, "band_gap_eV": 2.24, "magnetic_order": "none"}, "notes_on_the_results": {"notes": ["With 2% less and more volume (steps of 0.02 in ln V), and the shape and atoms relaxed, the pressure changes by +3.46 and −3.17 GPa, which is a bulk modulus of 166 GPa. Each 1% of volume changes a by 0.33% and c by 0.33%.", "The r²SCAN gap changes by +52 meV when squeezed and by −52 meV when stretched, so dE/d ln V is −2.60 eV and dE/dP is 15.7 meV per GPa.", "The least direct gap is given no slope, since the cell folds the bands of a smaller one."]}, "run_times": {"this_property": ["r²SCAN relaxation in a fixed cell, 5 runs (20 atoms, 243 k-points): from 9 s (2 steps) to 18 s (5 steps) on 16 vCPUs (AMD EPYC), summing to 60 s.", "r²SCAN single point with band energies, 3 runs (20 atoms, 32 k-points): from 16 s (bands at 29 k-points) to 16 s (bands at 28 k-points) on 4 vCPUs (AMD EPYC), summing to 48 s.", "Together these used 19 vCPU-minutes."]}}